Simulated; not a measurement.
{"formula": "Zn5Ga3", "space_group": "Cmmm", "property": "relaxed structure and formation energy", "method": {"name": "r²SCAN", "program": "dft", "known_error": "On alloys and other crystals with few anions or none in our tests, it missed measured formation enthalpies by 0.05 eV per atom and volumes by 1.5% on average. Its competing phases and elements may have used any of our builds. Put on one zero, their energies agreed within 0.13 meV per atom in nine of ten, but about one magnetic run in fifty ended in another state."}, "notes": ["A learned potential took the relaxation's first steps, and DFT finished it. No distortion of lower symmetry was looked for, except any that an order of spins or orbitals brings, so the crystal may be unstable against one.", "The hull is built from a list of measured and predicted phases of these elements, in the same method. Most of those were relaxed by a learned potential and then loosely by DFT, which in a few left the potential's cell as it was.", "The states at the Fermi level are averaged over about 0.1 eV.", "A label such as Zn1 counts that element's sites, in the structure's order.", "The formation energy is relative to hcp Zn and α-Ga."], "caution": "Some of these results are doubtful; see the notes after them.", "structure": {"cell": {"a": 7.922, "b": 7.889, "c": 3.946}, "sites": [["Zn", "2a", 0, 0, 0], ["Zn", "4e", 0.25, 0.25, 0], ["Zn", "4h", 0.2466, 0, 0.5], ["Ga", "2b", 0.5, 0, 0], ["Ga", "4j", 0, 0.2458, 0.5]], "relaxed_in": "r²SCAN", "before_relaxation": {"source": "a calculated one from the Alexandria database", "space_group": "Cmmm", "cell": {"a": 7.899, "b": 7.987, "c": 4.141}, "sites": [["Zn", "2a", 0, 0, 0], ["Zn", "4e", 0.25, 0.25, 0], ["Zn", "4h", 0.2488, 0, 0.5], ["Ga", "2b", 0.5, 0, 0], ["Ga", "4j", 0, 0.2488, 0.5]]}}, "values": {"formation_energy_eV_per_atom": 0.079, "energy_above_hull_meV_per_atom": 79, "cohesive_energy_eV_per_atom": 1.91, "band_gap_eV": 0.0, "states_at_fermi_level_per_eV_per_atom": 0.28, "unenhanced_sommerfeld_coefficient_mJ_per_K2_per_mol_of_atoms": 0.65, "density_g_per_cm3": 7.22, "volume_Å3_per_atom": 15.42, "magnetic_order": "none", "dimensions_of_bonding": 3, "is_polar": false, "nearest_neighbours_Å": {"Zn–Ga": 2.75, "Zn–Zn": 2.78}, "neighbours": {"Zn1": "4 Ga at 2.77 Å and 8 Zn (4 at 2.78 and 4 at 2.80 Å) [cuboctahedron]", "Zn2": "6 Zn (4 at 2.79 and 2 at 2.80 Å) and 6 Ga at 2.80 Å [cuboctahedron]", "Zn3": "6 Ga (2 at 2.75, 2 at 2.81 and 2 at 2.84 Å) and 6 Zn (2 at 2.78 and 4 at 2.79 Å) [cuboctahedron]", "Ga1": "8 Zn (4 at 2.80 and 4 at 2.81 Å) and 4 Ga at 2.81 Å [cuboctahedron]", "Ga2": "10 Zn at 2.75 to 2.84 Å and 2 Ga at 2.81 Å [cuboctahedron]"}, "lowest_mixture_of_other_formulas": [{"formula": "Zn", "share_of_atoms": 0.625}, {"formula": "Ga", "share_of_atoms": 0.375}], "energy_above_that_mixture_meV_per_atom": 79}, "notes_on_the_results": {"notes": ["In a separate calculation of its elastic constants at 0 K, a strain lowered the structure's energy, so it came out mechanically unstable. These values are for it undistorted.", "Another structure of this formula, one from Alexandria in space group P4/mmm, lies 3 meV per atom above the crystal, which counts as a tie, and has nearly the same volume.", "No lower state came from starting with parallel spins."]}, "run_times": {"relaxation_and_ground_state": ["The learned potential PET-MAD, first guess at the structure, which DFT may not use (8 atoms): 14 s on 4 vCPUs (AMD EPYC).", "r²SCAN single point, 5 runs (8 atoms): from 8 s (64 k-points, spin-polarised) to 17 s (700 k-points) on 4 vCPUs (AMD EPYC), summing to 59 s.", "r²SCAN relaxation, 2 runs (8 atoms, 5 steps): 10 s (300 k-points) and 11 s (700 k-points) on 16 vCPUs (AMD EPYC).", "r²SCAN single point with band energies (8 atoms, 350 k-points, bands at 274 k-points): 10 s on 16 vCPUs (AMD EPYC).", "Together these used 13 vCPU-minutes."]}}